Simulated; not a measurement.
{"material": "amorphous SiO₂/largely crystalline HfO₂ with an oxide layer of 50% Bi and 50% Sn, at 3.6×10¹⁴ cations/cm²", "family": "thinner and thicker dipole layers between amorphous silica and largely crystalline hafnia", "design": {"dopant": "Bi", "codopant": "Sn", "share": 50, "cations": 4}, "added_cations_1e14_per_cm2": {"Bi": 1.81, "Sn": 1.81}, "method": "Learned potentials made this structure. NEP89 quenched the two films, and PET-MAD relaxed them, and then, with every mass set to 25 u, melted the middle of the stack at 5000 K, held it at 3200 K for 4.5 ps, cooled it to 1400 K in 9 ps and then to 100 K, and relaxed it. r²SCAN at 500 eV (PAW, Γ point, dipole correction) then relaxed it for up to 12 steps, towards 0.12 eV/Å. Atoms tagged 0 stayed where the potentials put them, and those tagged 2 moved as one body. The undoped stacks' and crystalline oxides' values were calculated beforehand in the DFT code, with the same PAW files. A threshold shift is the vacuum step of a blank, which is the same stack with a layer of HfO₂, less this stack's. The blank's layer has as many cations as this one. What HSE06 adds to the blank is taken from a blank with eight. No cell was tested for whether bonds still join the silica to the hafnia.", "check_against_measurements": "At this dose the method failed its check. With La, Al and Y, mean shifts from the blank were 0.165 V off, where predicting no shift gives 0.166, though the three came out in the measured order. From the stack with no layer, which wasn't the check's zero, they were 0.05 V off. The measured values were interpolated or scaled from other doses, and the other elements and quantities are unchecked at this one. No measured shift was compared for Bi. No measured shift was compared for Sn.", "limits": "There is no silicon channel, gate metal or fixed charge, and the layer was put at the interface by hand. The potentials have no explicit long-range electrostatics. PET-MAD's energies favour large dipoles more than r²SCAN's do, so it probably exaggerates differences between layers. The slab's free faces can set its gap. The melt's height is fixed by an assumed volume for each oxide, which the added thickness mostly repeats.", "note": "This is one small glass. Its step scatters from glass to glass by 0.6 to 1.2 V, depending on the layer, so only the mean of many is a prediction. A state's shares are as the DFT code divides it among the atoms, and another division would give other shares.", "zero_of_the_shifts": "The blank only adds HfO₂ to HfO₂, which should shift nothing, yet its vacuum step lies 0.21 ± 0.05 V from that of the stack with no layer, for an unknown cause. So the zero of these shifts is unsure by about that much, and those from the blank were mostly more negative than the measured ones. This layer's mean shift is negative from the blank and positive from the stack with no layer, so the calculation doesn't show which way it moves a threshold.", "threshold_shift_of_all_cells_V": {"mean": -0.192, "standard_error": 0.061, "cells": 123, "mean_from_the_stack_with_no_layer": 0.01}, "r2SCAN": {"vacuum_step_hafnia_less_silica_eV": -1.014, "slab_gap_eV": 3.452, "highest_filled_state_shares": {"O": 0.95, "Si": 0.0, "Hf": 0.04, "Sn": 0.0, "Bi": 0.0}, "lowest_empty_state_shares": {"O": 0.54, "Si": 0.02, "Hf": 0.05, "Sn": 0.36, "Bi": 0.03}, "threshold_shift_V": -0.868, "largest_force_left_eV_per_angstrom": 0.118, "dopants": {"Bi": {"effective_coordination_number": 3.31, "oxygen_bond_angstrom": 2.164, "share_of_its_oxygens_on_Si": 0.0, "share_of_its_oxygens_on_Hf": 0.83}, "Sn": {"effective_coordination_number": 4.52, "oxygen_bond_angstrom": 2.009, "share_of_its_oxygens_on_Si": 0.11, "share_of_its_oxygens_on_Hf": 0.89}}, "Si_O_Si_bridges": 45, "oxygens_on_one_Si": 6, "O_O_bonds": 0}, "structure_from_the_learned_potentials": {"cell_angstrom": [10.5, 10.5, 28.0], "elements": "O O Si O O O O Si O O O Si O O O Si O Si Si O O O O O O O Si O Si Si O O O Si O O Si O Si O Si O O O O Si O O Si O Si O O O O Si O O Si O O Si Si O O Si Si O Si Si O O O Hf O Hf O Hf Hf Hf Hf Hf O O O O O Hf O O O O O O O Hf O Hf O Hf O Hf O O Hf O Hf O Hf O O O Hf O O O O Hf O O O O O Hf O Hf Hf O O O Hf O Hf O O O O Hf O Hf O O O O O Sn O Sn O O O O O Bi Bi", "tags": "01110110011110011111010011011001010100000110011000001100011110110000110111122212122222121112121122212221112212111122212212121121121111112222212111111111111", "positions_angstrom": [[8.967, 6.445, 8.228], [8.908, 7.227, 17.057], [1.385, 3.322, 11.928], [5.082, 6.842, 9.719], [9.405, 0.626, 8.114], [8.123, 5.315, 12.374], [9.199, 4.658, 10.255], [9.169, 3.607, 6.359], [5.308, 5.463, 5.4], [5.321, 3.512, 13.2], [7.496, 0.257, 13.072], [7.743, 6.854, 11.894], [3.745, 7.882, 11.734], [7.286, 8.563, 7.991], [1.901, 3.538, 7.64], [0.83, 0.315, 11.945], [8.424, 0.224, 10.583], [2.025, 4.344, 9.023], [9.611, 10.408, 9.547], [2.858, 9.435, 9.725], [4.008, 9.13, 7.48], [3.604, 4.734, 9.174], [6.119, 5.39, 7.832], [0.86, 5.498, 8.901], [4.377, 10.493, 11.522], [10.162, 0.009, 12.977], [3.455, 10.267, 8.476], [8.438, 2.602, 11.915], [3.243, 9.35, 11.294], [6.698, 5.622, 6.281], [3.082, 10.198, 5.318], [0.441, 0.335, 10.357], [2.336, 0.606, 7.652], [7.703, 1.138, 11.722], [7.866, 4.524, 5.934], [1.42, 1.766, 12.287], [9.377, 0.523, 6.487], [7.292, 7.122, 5.925], [1.704, 3.716, 6.038], [3.676, 7.601, 5.185], [1.979, 0.696, 6.057], [1.952, 9.675, 12.179], [6.176, 7.115, 12.204], [3.804, 6.419, 7.364], [4.608, 0.813, 8.998], [4.164, 3.8, 12.144], [6.36, 1.548, 10.934], [8.884, 2.026, 6.034], [8.414, 7.812, 8.902], [9.402, 3.874, 7.944], [4.685, 5.792, 8.556], [0.396, 0.261, 5.909], [1.582, 3.501, 10.326], [2.641, 3.951, 12.751], [2.661, 4.949, 5.475], [9.754, 5.168, 8.849], [0.123, 4.007, 5.676], [0.015, 4.048, 12.399], [5.389, 2.932, 14.73], [4.421, 5.297, 11.634], [7.897, 7.274, 10.349], [7.172, 8.71, 6.357], [9.026, 4.096, 11.744], [4.092, 2.632, 11.008], [8.358, 9.813, 5.988], [4.127, 9.036, 5.864], [3.829, 6.07, 5.782], [2.122, 2.226, 5.481], [4.86, 6.792, 11.325], [4.845, 1.251, 10.586], [5.762, 9.239, 5.691], [9.637, 8.82, 9.204], [7.303, 9.086, 15.264], [7.258, 3.244, 17.353], [0.35, 4.551, 19.118], [3.834, 9.469, 21.281], [0.332, 5.588, 22.76], [2.081, 1.633, 22.384], [3.797, 8.579, 17.287], [7.329, 4.225, 21.291], [5.565, 6.032, 18.715], [2.082, 6.885, 22.389], [9.072, 5.636, 20.809], [7.334, 8.033, 22.815], [9.07, 0.385, 20.797], [0.332, 8.031, 22.811], [3.859, 9.748, 19.055], [0.331, 4.222, 21.286], [7.322, 1.771, 18.867], [2.16, 4.697, 17.076], [3.759, 1.769, 18.946], [5.585, 8.355, 21.0], [5.09, 1.332, 14.514], [2.081, 5.634, 20.805], [1.971, 2.195, 17.187], [0.297, 8.599, 17.27], [7.329, 2.78, 22.813], [7.331, 9.471, 21.281], [9.078, 3.109, 20.997], [9.052, 5.905, 18.698], [9.081, 8.355, 20.997], [0.33, 9.47, 21.282], [7.326, 0.338, 22.755], [9.261, 4.674, 16.991], [7.315, 8.554, 17.483], [9.089, 9.8, 17.217], [9.077, 1.635, 22.383], [5.58, 3.109, 20.999], [8.898, 9.378, 13.952], [5.583, 5.637, 20.807], [5.63, 9.984, 17.098], [7.278, 9.751, 19.131], [2.018, 0.657, 18.687], [0.642, 5.402, 14.886], [3.833, 0.335, 22.754], [2.083, 3.106, 20.994], [0.332, 2.778, 22.806], [9.07, 0.683, 18.692], [5.579, 0.386, 20.795], [3.832, 8.03, 22.811], [7.501, 4.493, 19.082], [2.082, 8.356, 20.997], [0.345, 7.082, 18.687], [5.583, 6.884, 22.393], [4.077, 8.861, 15.244], [3.832, 3.282, 17.512], [5.58, 1.631, 22.384], [5.513, 2.114, 17.228], [3.726, 4.538, 19.167], [0.324, 0.338, 22.754], [5.536, 0.719, 18.723], [7.354, 7.069, 18.974], [2.085, 5.976, 18.693], [1.993, 9.793, 17.166], [0.318, 9.738, 19.116], [10.184, 8.329, 15.175], [7.328, 5.588, 22.771], [9.08, 6.886, 22.393], [3.828, 2.778, 22.813], [3.832, 4.222, 21.288], [2.079, 0.383, 20.801], [2.158, 7.274, 16.82], [3.832, 5.588, 22.763], [0.289, 1.768, 19.026], [5.6, 7.448, 17.179], [0.27, 3.233, 17.548], [8.645, 7.791, 12.846], [5.584, 10.061, 15.022], [4.061, 3.58, 15.456], [9.106, 2.137, 17.121], [6.845, 3.292, 15.338], [3.76, 7.083, 18.828], [5.58, 4.62, 17.383], [2.612, 5.734, 15.234], [9.268, 6.166, 15.138]]}, "structure_after_r2SCAN": {"cell_angstrom": [10.5, 10.5, 28.0], "elements": "O O Si O O O O Si O O O Si O O O Si O Si Si O O O O O O O Si O Si Si O O O Si O O Si O Si O Si O O O O Si O O Si O Si O O O O Si O O Si O O Si Si O O Si Si O Si Si O O O Hf O Hf O Hf Hf Hf Hf Hf O O O O O Hf O O O O O O O Hf O Hf O Hf O Hf O O Hf O Hf O Hf O O O Hf O O O O Hf O O O O O Hf O Hf Hf O O O Hf O Hf O O O O Hf O Hf O O O O O Sn O Sn O O O O O Bi Bi", "tags": "01110110011110011111010011011001010100000110011000001100011110110000110111122212122222121112121122212221112212111122212212121121121111112222212111111111111", "positions_angstrom": [[8.967, 6.445, 8.228], [8.751, 7.464, 17.073], [1.366, 3.344, 11.928], [5.068, 6.866, 9.702], [9.405, 0.626, 8.114], [8.152, 5.394, 12.391], [9.179, 4.697, 10.254], [9.169, 3.607, 6.359], [5.308, 5.463, 5.4], [5.285, 3.625, 13.199], [7.432, 0.381, 13.038], [7.716, 6.91, 11.903], [3.737, 7.93, 11.73], [7.286, 8.563, 7.991], [1.901, 3.538, 7.64], [0.806, 0.34, 11.945], [8.411, 0.279, 10.57], [2.023, 4.344, 9.024], [9.601, 10.421, 9.551], [2.849, 9.457, 9.731], [4.008, 9.13, 7.48], [3.603, 4.731, 9.16], [6.119, 5.39, 7.832], [0.86, 5.498, 8.901], [4.366, 10.542, 11.524], [10.106, 0.042, 12.939], [3.455, 10.267, 8.476], [8.415, 2.676, 11.897], [3.232, 9.397, 11.3], [6.698, 5.622, 6.281], [3.082, 10.198, 5.318], [0.434, 0.345, 10.355], [2.336, 0.606, 7.652], [7.679, 1.225, 11.676], [7.866, 4.524, 5.934], [1.387, 1.791, 12.294], [9.377, 0.523, 6.487], [7.292, 7.122, 5.925], [1.704, 3.716, 6.038], [3.676, 7.601, 5.185], [1.979, 0.696, 6.057], [1.939, 9.711, 12.19], [6.139, 7.11, 12.19], [3.804, 6.419, 7.364], [4.608, 0.813, 8.998], [4.122, 3.847, 12.136], [6.349, 1.623, 10.868], [8.884, 2.026, 6.034], [8.414, 7.812, 8.902], [9.402, 3.874, 7.944], [4.685, 5.792, 8.556], [0.396, 0.261, 5.909], [1.57, 3.503, 10.323], [2.61, 3.976, 12.751], [2.661, 4.949, 5.475], [9.754, 5.168, 8.849], [0.123, 4.007, 5.676], [0.009, 4.089, 12.398], [5.297, 3.12, 14.755], [4.339, 5.339, 11.594], [7.891, 7.304, 10.356], [7.172, 8.71, 6.357], [9.023, 4.16, 11.752], [4.073, 2.666, 11.009], [8.358, 9.813, 5.988], [4.127, 9.036, 5.864], [3.829, 6.07, 5.782], [2.122, 2.226, 5.481], [4.823, 6.82, 11.304], [4.831, 1.292, 10.573], [5.762, 9.239, 5.691], [9.626, 8.829, 9.22], [7.166, 9.27, 15.263], [7.1, 3.489, 17.391], [0.216, 4.811, 19.135], [3.684, 9.754, 21.3], [0.183, 5.873, 22.78], [1.932, 1.918, 22.403], [3.644, 8.833, 17.325], [7.18, 4.51, 21.31], [5.421, 6.292, 18.734], [1.933, 7.17, 22.408], [8.923, 5.921, 20.828], [7.185, 8.318, 22.835], [8.92, 0.67, 20.817], [0.182, 8.316, 22.83], [3.718, 10.018, 19.071], [0.182, 4.507, 21.305], [7.17, 2.035, 18.9], [2.065, 4.973, 17.074], [3.606, 2.037, 18.946], [5.435, 8.64, 21.019], [5.002, 1.514, 14.564], [1.931, 5.92, 20.824], [1.808, 2.47, 17.214], [0.154, 8.856, 17.289], [7.18, 3.065, 22.832], [7.182, 9.756, 21.3], [8.929, 3.394, 21.016], [8.908, 6.172, 18.723], [8.931, 8.64, 21.016], [0.181, 9.755, 21.301], [7.177, 0.623, 22.774], [9.168, 4.935, 17.012], [7.174, 8.799, 17.509], [8.938, 10.05, 17.237], [8.928, 1.92, 22.402], [5.43, 3.394, 21.018], [8.778, 9.52, 13.94], [5.434, 5.922, 20.826], [5.489, 10.228, 17.102], [7.127, 10.019, 19.146], [1.87, 0.928, 18.708], [0.527, 5.658, 14.842], [3.684, 0.62, 22.773], [1.934, 3.391, 21.013], [0.182, 3.064, 22.825], [8.915, 0.938, 18.716], [5.429, 0.671, 20.814], [3.683, 8.315, 22.83], [7.358, 4.769, 19.091], [1.932, 8.641, 21.016], [0.201, 7.344, 18.7], [5.434, 7.169, 22.413], [3.925, 9.049, 15.266], [3.694, 3.544, 17.514], [5.43, 1.916, 22.403], [5.373, 2.366, 17.253], [3.584, 4.807, 19.179], [0.174, 0.623, 22.773], [5.388, 0.972, 18.737], [7.215, 7.339, 19.004], [1.948, 6.235, 18.711], [1.845, 10.052, 17.196], [0.163, 10.011, 19.132], [10.051, 8.539, 15.213], [7.179, 5.874, 22.79], [8.931, 7.171, 22.412], [3.679, 3.063, 22.832], [3.682, 4.507, 21.307], [1.929, 0.668, 20.82], [2.006, 7.531, 16.828], [3.682, 5.873, 22.782], [0.138, 2.036, 19.062], [5.452, 7.699, 17.217], [0.114, 3.482, 17.581], [8.543, 7.9, 12.874], [5.442, 10.228, 15.038], [3.966, 3.792, 15.452], [8.956, 2.399, 17.168], [6.741, 3.51, 15.374], [3.602, 7.354, 18.848], [5.438, 4.881, 17.397], [2.48, 6.023, 15.242], [9.143, 6.378, 15.17]]}, "run_times": ["melt and quench of 2 cells with the learned potential PET-MAD, 64 runs (155 atoms): 1,879 to 5,284 s each on 4 vCPUs (AMD EPYC, Intel Xeon).", "r²SCAN relaxation, 128 runs (155 atoms): 81 to 1,087 s each on 16 vCPUs (AMD EPYC, Intel Xeon).", "HSE06 single point, 4 runs (155 atoms): 502 to 830 s each on 16 vCPUs (AMD EPYC, Intel Xeon)."]}